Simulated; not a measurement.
{"formula": "Gd(NO3)(OH)2", "space_group": "P2_1", "property": "Bader charges", "method": {"name": "r²SCAN+rVV10, with Bader's analysis of the density", "program": "our DFT code", "known_error": "In our tests on over 100 crystals, our DFT code's and VASP's mean charges of an element differed by 0.01 e in the median, and by about 0.3 e at most, in perchlorates, where our DFT code's match a calculation with all the electrons."}, "notes": ["Sites are numbered by element in the order of the structure's list, and are given only where an element's atoms differ by 0.05 e or more.", "A Bader charge is not an oxidation state: in a salt it's usually smaller, and in an alloy it also counts how the atoms share the space.", "Our own script averages the atoms' charges, and gives any maximum of the density on a bond between two like atoms of a non-metal or metalloid to those atoms.", "The remaining notes are on the crystal's structure and ground state.", "The gap in r²SCAN+rVV10 is typically 20 to 30% too narrow, by our tests.", "r²SCAN+rVV10 can choose the wrong magnetic order, or give one to a crystal that really has none."], "values": {"mean_charges_e": {"Gd": 2.25, "N": 0.91, "H": 0.6, "O": -0.87}, "charges_of_unlike_sites_e": {"O1": -1.31, "O2": -0.57, "O3": -0.51, "O4": -0.65, "O5": -1.31}, "mean_basin_volumes_Å3": {"Gd": 13.9, "N": 5.2, "H": 2.1, "O": 13.0}}, "structure": {"cell": {"a": 6.245, "b": 3.71, "c": 7.663, "beta": 97}, "sites": [["Gd", "2a", 0.2362, 0, 0.4059], ["N", "2a", 0.28, 0.3772, 0.0686], ["H", "2a", 0.0999, 0.9968, 0.7613], ["H", "2a", 0.3337, 0.4795, 0.6909], ["O", "2a", 0.0229, 0.0049, 0.6437], ["O", "2a", 0.1546, 0.115, 0.0773], ["O", "2a", 0.3138, 0.5116, 0.9296], ["O", "2a", 0.3742, 0.4974, 0.2146], ["O", "2a", 0.3766, 0.4942, 0.574]], "relaxed_in": "r²SCAN+rVV10", "starting_structure": "a measured one from the Crystallography Open Database"}, "ground_state": {"method": "r²SCAN+rVV10", "program": "our DFT code", "energy_above_hull_meV_per_atom": 0, "magnetic_order": "antiferromagnetic"}, "run_times": {"this_property": ["Our DFT code, r²SCAN+rVV10 single point with Bader charges (36 atoms, 120 k-points, spin-polarised): 3.1 min on 16 vCPUs (AMD EPYC)."]}}